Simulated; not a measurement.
{"formula": "HfZr3O8", "space_group": "I-42m", "property": "point defect", "of": {"defect": "interstitial H"}, "method": {"name": "DD-RSH-CAM supercell at one k-point, with the atoms relaxed from where r²SCAN left them after a search in PBEsol, and corrected for its size, with r²SCAN's changes of energy in a larger supercell of 144 atoms", "program": "VASP 6.6.1, with our DFT code for the band gap and the permittivities, and pydefect 0.10.1 for the correction", "known_error": "Hydrogen's levels were 0.13 eV from measured ones on average in eight semiconductors, though in wide gaps it came out deep where a shallow state is also seen; those tests had no larger supercell and no relaxation in the hybrid."}, "notes": ["Charges from +1 to −1 were calculated, in a supercell of 60 atoms whose images lie 9.6 Å apart. There, at one mean-value k-point, away from Γ, VASP relaxed 17 defect structures with PBEsol, and then, with r²SCAN, the best at each charge that the defect held. A relaxation stops, often at its first step in the second functional, once it is predicted to gain under 4 meV more in the first or 8 meV in the second, and that gain is counted. One that runs out of steps may have up to 50 meV left. The size correction (after Kumagai and Oba) uses a static permittivity of 18 to 86 by axis.", "Only its likeliest places were calculated, so a lower one may have been missed. Only the nearest neighbours are listed, so longer bonds may be left out.", "The remaining notes are on the crystal's structure and ground state.", "The gap in r²SCAN is typically 20 to 30% too narrow, by our tests."], "values": {"host_band_gap_eV": 6.82, "stable_charges": [1, -1], "transition_levels": [{"charges": "+1/-1", "above_valence_band_eV": 4.72, "below_conduction_band_eV": 2.1}]}, "structure": {"cell": {"a": 5.084, "c": 10.444}, "sites": [["Hf", "2a", 0, 0, 0], ["Zr", "2b", 0, 0, 0.5], ["Zr", "4d", 0, 0.5, 0.25], ["O", "8i", 0.2487, 0.2487, 0.098], ["O", "8i", 0.2501, 0.2501, 0.8487]], "relaxed_in": "r²SCAN", "starting_structure": "an ordered model of a disordered alloy, made by putting other elements into a structure from the Materials Project or the Crystallography Open Database and relaxing it with the learned potential PET-OMat"}, "ground_state": {"method": "r²SCAN", "program": "our DFT code", "energy_above_hull_meV_per_atom": 32, "magnetic_order": "none"}, "notes_on_the_results": {"notes": ["VASP then relaxed the perfect cell and four of the defect's structures in DD-RSH-CAM, on the same lattice. The perfect cell's atoms moved by up to 0.03 Å, which gained 0.04 eV, and the defect's structures were given the same moves beforehand. The valence-band top is the perfect cell's highest level, moved by r²SCAN's step from its k-point to the true top. The gap of 6.82 eV is DD-RSH-CAM's by our DFT code on r²SCAN's structure, plus the 0.05 eV by which relaxing widened it at the cell's k-point. These values leave out spin–orbit coupling, which hardly changes the ground state's gap. DD-RSH-CAM's share of exact exchange falls from 100% at short range to 20% at long range, which is the inverse of the crystal's electronic permittivity, and is half way between at 0.3 Å. Where a band edge is made of d levels whose shell isn't full, DD-RSH-CAM's gap can be far too wide: by 1 to 3 eV in the monoxides from MnO to NiO (Liu et al., 2020, J. Phys.: Condens. Matter 32, 015502). In our tests it is 0.7 eV too wide in TiO₂, whose shell is empty, and in LiCoO₂, whose cobalt has no moment, it is 6.5 eV where HSE06 gives 4.2.", "With r²SCAN, VASP also relaxed the states that are stable or nearly so in a larger supercell, of 144 atoms whose images lie 12.0 Å apart, and corrected them likewise. That changed their energies by −0.05 eV at +1, −0.01 eV at 0 and −0.09 eV at −1. DD-RSH-CAM wasn't run in that cell, and its energies at those charges are given the same changes.", "As the Fermi level rises through the gap, the defect's charge goes from +1 to −1. (+1/−1) lies 4.72 eV above the valence-band top and 2.10 eV below the conduction-band bottom. It takes more than one electron at once (negative U), and there the charge 0 lies 1.57 eV higher.", "Counting from the valence-band top, the study from r²SCAN's energies, in HSE06's gap of 5.8 eV, has (+1/−1) at 3.97 eV. That puts (+1/−1) 1.85 eV below HSE06's conduction-band bottom.", "At a charge of +1, it has 1 O at 0.97 Å. At a charge of −1, it has 2 Zr at 2.05 to 2.11 Å and 6 O at 2.17 to 2.36 Å.", "The defect's own relaxation in DD-RSH-CAM gained 0.01 eV at +1, 0.09 eV at 0 and 0.03 eV at −1.", "From H₂ gas at 1000 K and 1 bar, whatever else that would form, H⁺ costs −2.65 eV with the Fermi level at the valence-band top."]}, "run_times": {"this_property": ["Our DFT code, r²SCAN DFPT permittivity and Born charges with their ground state (12 atoms, 75 k-points, 75-point k-mesh for the density and further k-points of its own for the field's response): 12 s on 4 vCPUs (AMD EPYC).", "Our DFT code, RPA@r²SCAN dielectric matrix at one q-point with its ground state (12 atoms, 9 k-points, 1,212 empty bands, 150 eV screening cutoff): 22 s on 16 vCPUs (AMD EPYC).", "Our DFT code, DD-RSH-CAM single point (12 atoms, 75 k-points): 22 s on 16 vCPUs (AMD EPYC).", "Our DFT code, DD-RSH-CAM's screened stand-in single point with band energies (12 atoms, 75 k-points, bands at 7 k-points): 78 s on 16 vCPUs (AMD EPYC).", "Our DFT code, HSE06 single point with band energies (12 atoms, 75 k-points, bands at 7 k-points): 78 s on 16 vCPUs (AMD EPYC).", "Our DFT code, r²SCAN single point with band energies (12 atoms, 147 k-points, bands at 4 k-points): 10 s on 4 vCPUs (AMD EPYC).", "Our DFT code, r²SCAN DFPT Γ-point phonons, permittivity and Born charges with their ground state (12 atoms, 75 k-points, 75-point k-mesh for the density and further k-points of its own for the field's response): 21 s on 16 vCPUs (AMD EPYC).", "pydefect, finite-size charge corrections, 27 runs: 2 to 3 s each on 4 vCPUs (AMD EPYC), summing to 61 s.", "Its runs, timed or not, include those on the perfect crystal, and the semilocal search for the defect's structures."]}}